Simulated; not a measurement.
{"formula": "Ti6Ta2Mo", "space_group": "P-3", "property": "plasma frequency and Fermi velocity", "method": {"name": "r²SCAN", "program": "The DFT code and BoltzTraP2 26.3.1", "known_error": "In our tests on 28 metals, its plasma frequencies missed the measured ones by 13% in the median and were mostly too high, most of all in the magnets Fe and FeSn, at 1.7 and 2.6 times the measured."}, "notes": ["BoltzTraP2 interpolated the bands from 5546 irreducible k-points. The sums over the Fermi surface are at 300 K, without spin–orbit coupling. The plasma frequency is Drude's, unscreened. All electrons are taken to have one mean free path λ, which isn't calculated. Correlations that make electrons heavier are left out."], "structure": {"cell": {"a": 7.937, "c": 2.827}, "sites": [["Ti", "6g", 0.0075, 0.3255, 0.2684], ["Ta", "2d", "1/3", "2/3", 0.7742], ["Mo", "1a", 0, 0, 0]], "relaxed_in": "r²SCAN", "starting_structure": "a calculated one from the Alexandria database"}, "values": {"plasma_frequency_eV": 2.22, "rms_fermi_velocity_1e5_m_per_s": 1.79, "resistivity_times_mean_free_path_1e-16_ohm_m2": 20.4, "lowest_plasma_frequency_eV": 1.89, "highest_plasma_frequency_eV": 2.76, "resistivity_times_mean_free_path_along_best_axis_1e-16_ohm_m2": 15.0, "resistivity_times_mean_free_path_along_worst_axis_1e-16_ohm_m2": 25.0}, "ground_state": {"method": "r²SCAN", "program": "dft", "energy_above_hull_meV_per_atom": 78, "magnetic_order": "none"}, "notes_on_the_results": {"notes": ["The plasma frequency is 1.89 eV in the ab plane and 2.76 along c, with a root mean square of 2.22. On their own k-mesh, these sums have 1.01 states per eV and atom at the Fermi level.", "The resistivity times λ is 25.0 × 10⁻¹⁶ Ω m² in the ab plane and 15.0 along c, with a harmonic mean of 20.4."]}, "run_times": {"this_property": ["r²SCAN single point with band energies, 13 runs (9 atoms, 350 k-points): from 8 s (bands at 92 k-points) to 81 s (bands at 1,387 k-points) on 16 vCPUs, summing to 4.5 min.", "BoltzTraP2, band interpolation and Boltzmann transport, 4 runs (9 atoms, 9 bands): from 4 s (92 irreducible k-points) to 28 s (2,066 irreducible k-points) on 4 vCPUs (AMD EPYC), summing to 42 s.", "BoltzTraP2, band interpolation and Boltzmann transport (9 atoms, 9 bands, 5,546 irreducible k-points): 84 s on 32 vCPUs (Intel Xeon).", "Together these used 2.0 vCPU-hours."]}}